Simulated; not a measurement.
{"formula": "LiMnO2", "space_group": "Pmmn", "property": "dielectric response", "method": {"name": "r²SCAN+U (U = 1.7 eV on Mn) finite displacements for the vibrations and the Born charges, by forces and Berry phases, and HSE06 perturbation theory for the electronic permittivity, at 0 K, in its magnetic order and averaged over that order's domains", "program": "our DFT code", "known_error": "In our tests of this method on magnetic insulators in which HSE06 gave a value, most of them with a U, the electronic permittivity was typically 5% from the measured one (12 crystals, whose mean errors reached 10%), and the static one typically 7% (15, many measured at room temperature, whose mean errors reached 21%)."}, "notes": ["Perturbation theory here doesn't take r²SCAN with spin, so the electronic permittivity is HSE06's, on the same structure.", "The indices and the reflectance, at normal incidence, hold well below the gap and above the vibrations, and the polarisability is by Clausius and Mossotti's relation. A single permittivity is a mean over directions, and the single index and the reflectance follow from the mean electronic permittivity. The principal indices are listed lowest first, and the birefringence is their spread.", "Tensors have x along a and y in the plane of a and b, and a Born tensor is that of the atom at its site's listed position, with a row for each direction of the field. An element's sites are numbered in the structure's order.", "The listed frequencies are harmonic, at Γ and transverse, with each degenerate set given once. Stability away from Γ wasn't calculated.", "The remaining notes are on the crystal's structure and ground state.", "A real form can lie above another if it is made at high pressure or temperature. DFT can also misrank two forms, as r²SCAN puts rutile above anatase, and hcp Co above bcc.", "In our tests on oxides, the gap in r²SCAN with a U missed measured ones by 0.5 eV on average, and was about as often too wide as too narrow.", "r²SCAN+U can choose the wrong magnetic order, or give one to a crystal that really has none."], "structure": {"origin_choice": 2, "cell": {"a": 2.81, "b": 4.575, "c": 5.731}, "sites": [["Li", "2a", 0.25, 0.25, 0.1169], ["Mn", "2a", 0.25, 0.25, 0.6354], ["O", "2b", 0.25, 0.75, 0.1402], ["O", "2b", 0.25, 0.75, 0.6]], "relaxed_in": "r²SCAN+U (U = 1.7 eV on Mn)", "starting_structure": "a measured one from the Crystallography Open Database"}, "values": {"static_permittivity": 27.3, "electronic_permittivity": 4.33, "ionic_permittivity": 23.0, "refractive_index": 2.08, "principal_refractive_indices": [1.935, 1.969, 2.315], "birefringence": 0.38, "reflectance_below_the_gap": 0.123, "electronic_polarisability_Å3_per_formula_unit": 4.62, "static_permittivity_tensor": [[15.3, 0, 0], [0, 57.1, 0], [0, 0, 9.42]], "electronic_permittivity_tensor": [[5.36, 0, 0], [0, 3.88, 0], [0, 0, 3.74]], "born_charges_e": [{"site": "Li", "mean": 1.25, "tensor": [[1.11, 0, 0], [0, 1.07, 0], [0, 0, 1.58]]}, {"site": "Mn", "mean": 2.91, "tensor": [[4.33, 0, 0], [0, 2.44, 0], [0, 0, 1.95]]}, {"site": "O1", "mean": -2.07, "tensor": [[-2.9, 0, 0], [0, -1.28, 0], [0, 0, -2.03]]}, {"site": "O2", "mean": -2.09, "tensor": [[-2.54, 0, 0], [0, -2.23, 0], [0, 0, -1.5]]}], "infrared_active_frequencies_cm-1": [94, 236, 246, 293, 394, 400, 492, 589, 623], "permittivity_that_each_adds": [14.6, 3.13, 0.8, 0.02, 1.51, 0.13, 2.37, 0.38, 0.01], "other_optical_frequencies_cm-1": [151, 168, 189, 207, 271, 352, 404, 412, 448, 522, 558, 658], "highest_polar_longitudinal_frequency_cm-1": 769}, "measured": ["Measured: highest zone-centre phonon 657 cm⁻¹ (powder, Raman)."], "ground_state": {"method": "r²SCAN+U", "program": "our DFT code", "energy_above_hull_meV_per_atom": 10, "magnetic_order": "antiferromagnetic"}, "repeats": [{"of": "the dielectric response", "report": ["The electronic permittivity wasn't repeated. ", "VASP calculated the Born charges from Berry phases, and the vibrations at Γ from displacements, in r²SCAN+U, for the crystal as our DFT code relaxed it, in its magnetic order and averaged over that order's domains.", "Born charges in e, as means over directions: Li +1.25 (principal values +1.07, +1.10 and +1.57), Mn +2.90 (principal values +1.97, +2.46 and +4.28), O1 −2.06 (principal values −2.86, −2.02 and −1.30), O2 −2.09 (principal values −2.52, −2.23 and −1.51).", "Optical vibrations at Γ, without the longitudinal shift, run from 87 to 660 cm⁻¹, and number 21. The lowest one's kinetic energy is 66% Li and 34% O, and the highest one's 75% O and 22% Mn. With our DFT code's electronic permittivity, the highest frequency with the field of a long polar wave is 769 cm⁻¹.", "With our DFT code's electronic part, whose mean is 4.33, VASP's charges and vibrations give a static permittivity of 14.5 along a, 64.4 along b and 9.07 along c, with a mean of 29.3. The polar vibrations' mean frequency, weighted by what each adds and taken over inverse squares, is 104 cm⁻¹.", "The repeat took the electronic permittivity from our DFT code, so it doesn't test that."]}], "notes_on_the_results": {"notes": ["Of the 23.0 that the ions add to the mean permittivity, 14.6 comes from the vibration at 94 cm⁻¹ (kinetic energy 65% Li and 34% O), 3.13 from that at 236 cm⁻¹ (71% O and 28% Mn) and 2.37 from that at 492 cm⁻¹ (69% O and 30% Mn). The polar vibrations' mean frequency, weighted by what each adds and taken over inverse squares, is 115 cm⁻¹.", "The lowest optical vibration's kinetic energy is 65% Li and 34% O, and the highest one's 75% O and 22% Mn.", "The structure's symmetry forbids piezoelectricity.", "For comparison, the crystal was relaxed again and calculated wholly in PBEsol, with a U of 3.9 eV on Mn. Its volume there is 0.1% larger. Its gap on the k-mesh is then 1.70 eV. That gives a mean electronic permittivity of 4.97 and a static one of 31.8, with the lowest vibration at 85 cm⁻¹. That relaxation, and any run in PBEsol with phonons or Berry phases, count in this record's times, but not in its values.", "The remaining notes are on the crystal's structure and ground state.", "The crystal lies 10 meV per atom above another structure of this formula, one built by analogy with a form of LiDyO₂, in space group P2_1/c."]}, "run_times": {"this_property": ["Our DFT code, r²SCAN+U finite-difference Γ-point phonons with their ground state (16 atoms, 5×5×5 k-mesh, spin-polarised): 98 s on 16 vCPUs (AMD EPYC).", "Our DFT code, r²SCAN+U single point with Berry-phase polarisation, 13 runs (16 atoms, 6×6×6 k-mesh, spin-polarised): 11 to 28 s each on 16 vCPUs (AMD EPYC), summing to 4.8 min.", "Our DFT code, HSE06 single point (16 atoms, 32 k-points, spin-polarised): 4.5 min on 16 vCPUs (AMD EPYC).", "Our DFT code, HSE06 DFPT permittivity and Born charges with their ground state (16 atoms, 32 k-points, further k-points of its own for the field's response, spin-polarised): 8.1 min on 16 vCPUs (AMD EPYC).", "Our DFT code, PBEsol+U single point, 4 runs (16 atoms, spin-polarised): from 7 s (32 k-points, light settings) to 10 s (60 k-points) on 4 vCPUs (AMD EPYC), summing to 32 s.", "Our DFT code, PBEsol+U single point (16 atoms, 256 k-points, spin-polarised): 9 s on 16 vCPUs (AMD EPYC).", "Our DFT code, PBEsol+U search for the lowest filling of the orbitals, 2 runs (16 atoms, 20 k-points, spin-polarised, light settings): 4 s each on 4 vCPUs (AMD EPYC).", "Our DFT code, PBEsol+U relaxation (16 atoms, 60 k-points, spin-polarised, 5 steps): 10 s on 16 vCPUs (AMD EPYC).", "Our DFT code, PBEsol+U single point with band energies, 2 runs (16 atoms, 256 k-points, spin-polarised): 10 s (bands at 32 k-points) and 16 s (bands at 124 k-points) on 16 vCPUs (AMD EPYC).", "Our DFT code, PBEsol+U DFPT Γ-point phonons, permittivity and Born charges with their ground state (16 atoms, 5×5×5 k-mesh, further k-points of its own for the field's response, spin-polarised): 49 s on 16 vCPUs (AMD EPYC).", "Our DFT code, PBEsol+U DFPT Γ-point phonons with their ground state (16 atoms, 384 k-points, spin-polarised): 86 s on 16 vCPUs (AMD EPYC).", "Together these used 5.9 vCPU-hours."]}}